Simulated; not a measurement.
{"formula": "Ni3RuSi2", "space_group": "Pmc2_1", "property": "orbital make-up of the electronic states", "method": {"name": "r²SCAN, with Löwdin's projections of the states", "program": "our DFT code", "known_error": "In our tests on 61 crystals, our DFT code and VASP agreed within 0.05 eV on a centre and 1 point on a share nine times in ten, but another choice of orbitals often changes a share by 10 to 60% of itself, and typically moves a centre by 0.1 eV, or by 0.3 for an early metal's d and 0.7 for a metal's p."}, "notes": ["Our DFT code projects the states on free atoms' orbitals, made orthogonal by Löwdin's method, and our own script averages over energy, so counts and shares are approximate.", "A shell's centre is the mean energy of the middle 80% of its filled states, over all its element's atoms, and its marks are the means around their 10% and 90% points. Its count includes its share of the bonds, so a formally empty shell has one too.", "Energies are from the Fermi level, and states are counted down to −12 eV, or −17 for Si 3p. A shell may have gaps between its marks, so its centre is a mean and needn't be a level. Weight in a distant band can pull a mark far out, and the centre too.", "Densities of states are of both spins, and are converged to about 5%, except beside narrow peaks and in dips. Those at the Fermi level are averaged over about 0.1 eV, so beside a steep edge they take in its tail.", "The rest of the states lies in shells that aren't named, such as most elements' outer s, or in no orbital, as between the atoms. Most metals' empty p shells aren't projected on, so their neighbours' counts and shares take in part of that weight."], "structure": {"cell": {"a": 3.601, "b": 6.882, "c": 5.538}, "sites": [["Ni", "2a", 0, 0.0732, 0], ["Ni", "2a", 0, 0.3024, 0.3926], ["Ni", "2b", 0.5, 0.1849, 0.6869], ["Ru", "2b", 0.5, 0.4332, 0.0719], ["Si", "2a", 0, 0.374, 0.7901], ["Si", "2b", 0.5, 0.124, 0.2836]], "relaxed_in": "r²SCAN", "starting_structure": "a calculated one from the Alexandria database"}, "values": {"filled_shells": {"Ni 3d": {"electrons_per_atom": 8.9, "centre_eV": -2.17, "lower_mark_eV": -4.2, "upper_mark_eV": -0.7}, "Ru 4d": {"electrons_per_atom": 7.5, "centre_eV": -2.81, "lower_mark_eV": -6.0, "upper_mark_eV": -0.5}, "Si 3p": {"electrons_per_atom": 2.9, "centre_eV": -4.61, "lower_mark_eV": -7.1, "upper_mark_eV": -1.9}}, "states_at_the_fermi_level_per_eV_per_atom": 0.35, "mean_states_per_eV_per_atom_in_ranges_from_the_fermi_level": {"−1.5 to 0 eV": 1.29, "−0.3 to 0 eV": 0.76, "0 to 0.3 eV": 0.32, "0 to 1.5 eV": 0.29}, "shares_at_the_fermi_level_percent": {"Ni 3d": 48, "Ru 4d": 30, "Si 3p": 14, "the rest": 8}, "states_at_the_fermi_level_per_eV_per_atom_of_its_element": {"Ni 3d": 0.34, "Ru 4d": 0.63, "Si 3p": 0.15}}, "ground_state": {"method": "r²SCAN", "program": "our DFT code", "energy_above_hull_meV_per_atom": 0, "magnetic_order": "none"}, "notes_on_the_results": {"notes": ["Within 1.5 eV of the Fermi level the density of states, per eV and atom and averaged over about 0.1 eV, is highest (2.16) at −1.45 eV. It stays above half of that from −2.12 to −0.58 eV, which reaches beyond those 1.5 eV. Within 1.5 eV of the Fermi level it is lowest (0.16) at +1.00 eV."]}, "run_times": {"this_property": ["Our DFT code, r²SCAN single point with density of states (12 atoms, 350 k-points, 2,160-point k-mesh for the density of states): 67 s on 16 vCPUs (AMD EPYC)."]}}